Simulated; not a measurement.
{"series": "Guests making the same hops into vacancies of amorphous Ru₈₀P₂₀, in which only the guest changes", "guest": "Pd", "host": "amorphous Ru₈₀P₂₀", "what": "One Pd atom on a site of Ru, hopping into a vacancy of that site's element beside it. A real glass needn't diffuse by vacancies, which can close up, above all when it's warm.", "method": "Plane-wave PAW DFT in our DFT code, in neutral cells at the host's own lattice, with a Gaussian smearing of 0.1 eV and no vibrational terms. r²SCAN relaxed the atoms to about 0.025 eV/Å, and ran climbing-image elastic bands to 0.06, at the one k-point (¼, ¼, ¼) and without the program's default test that a top has only one unstable direction. Its energies are single points with a search for lower electronic states, on a shifted 2×2×2 mesh, with a smooth cutoff centred on 510 eV, and are extrapolated to no smearing. PBEsol and RPBE have the same structures, scaled to the host's volume in that functional, with no relaxation or search of their own, so a very low barrier can come out negative. They start from r²SCAN's state, or for a foreign guest from V to Ni afresh, with a moment on it.", "search": "The learned potential PET-MAD-S 1.6 tried 96 random vacancies, each with up to three of its nearest like atoms. 89 stayed open at both ends of a hop with a barrier, and each took its easiest such hop. r²SCAN ran 12 of them for the host's own atom, and these are among those that it confirmed. So they aren't a fair sample of all its sites, and probably favour that atom over a guest. A guest starts from that atom's band. The potential also relaxed three bowed paths for it, and r²SCAN ran the lowest that went another way, if that was about as low. Other neighbours' hops, and the vacancy's way back round the guest, weren't tried.", "definitions": "The substitution energy is that of exchanging a host atom for the guest, with both elements as reservoirs. It and the binding count from any lower state to which the host relaxed once its atom was put back (host_settled_by_eV). A vacancy's formation energy is against its own element too. The binding is positive where the guest makes the vacancy cheaper to form. The barrier is the path's top over its start. The activation over the host's own atom is the guest's barrier, less that atom's on the same hop and less the binding. An element's reference is its crystal, relaxed in each functional: face-centred cubic Pd (μB an atom: 0.4 in r²SCAN, 0.2 in PBEsol, 0.4 in RPBE, though the real metal is no magnet); hexagonal close-packed Ru. A rate is (kT/h) exp(−barrier/kT), with that prefactor assumed, for a guest that is already at the start. It ignores the hop back, and so is no rate of diffusion. Neighbours lie within 0.45 Å of the sum of the two covalent radii. Charges and volumes are Bader's, and are null where the program warned of unstable basins at or beside the guest, and for Be, whose charges proved erratic. Moments are Hirshfeld's, and in a host that is otherwise no magnet a small one on the cell alone may be an artefact. atoms_near lists those within 3.6 Å of the guest, by their x, y and z from it in Å. band is at the one k-point, and gives each image's distance of the guest from its start in Å, and its energy in eV. Of the other bands, an unfinished one was usually stopped as too high, so its top is no saddle, and one to no well ends under 0.05 eV below its top. band's_warnings are the program's own codes. estimated_change_at_a_relaxed_volume_eV comes from the pressures and the bulk modulus, and isn't included in any value.", "lab_check": "This missed its check. In 16 cases in Pd–Cu–Si and Fe–Ni–B glasses, changes between guests in the main method's mean activation over the host's own atom were set against those in measured activation energies of diffusion (as tabulated by Faupel et al., Rev. Mod. Phys., 2003). They were off by a mean of 0.92 eV, or 105% of their measured size, and 20 of the 45 over 0.3 eV had the right sign. No barrier, binding, substitution energy or vacancy's energy was checked by itself.", "known_errors": "Sites differ, and one guest's barriers in one host scatter by a median 60% of their mean. A missed path leaves a barrier too high. Twice as many bowed paths from another seed moved 48 barriers by a mean of 0.000 eV (0.0% of their mean size). Going from the one k-point to the mesh moved 1309 barriers of voids and vacancies by a mean of 0.05 eV (5% of their mean size), and a 3×3×3 mesh then moved 16 voids' barriers by a mean of 0.02 eV (1% of their mean size). VASP's r²SCAN, on the same structures, differed from 23 barriers by a mean of 0.005 eV (0.5% of their mean size). The test of a top's order left 13 voids' barriers unchanged, 12 of them in metallic glasses. Three more, in trial cells of nitrides, gave no comparison, as the repeat found a lower start. No larger cell was tried.", "the_host": {"cells": "3 periodic cells with no surface, chosen from four or five for a low energy and no strong Bragg peak, though so small a cell can be partly ordered or demixed. Learned potentials quenched them from the melt (NEP89, under 1 GPa, at about 2 and 40 K/ps). The learned PET-MAD-S 1.6 annealed each briefly and kept whichever of 500 or more local disturbances, swaps of unlike atoms among them, lowered it, and r²SCAN relaxed it to about zero stress. Such a glass can still settle further, and a deposited film can be more porous, less pure or crystalline.", "atoms_in_a_cell": {"P": 20, "Ru": 80}, "in_r²SCAN_without_spin": {"density_g_cm3": 10.66, "one_cell's_rough_bulk_modulus_GPa": 290, "states_at_the_Fermi_level_per_eV_and_atom": 0.82, "mean_Bader_charges_e": {"P": -0.18, "Ru": 0.04}}}, "over_the_hops": {"on_Ru_sites": {"substitution_energy_eV": {"count": 4, "mean": {"r²SCAN": 0.15, "PBEsol": 0.08, "RPBE": 0.14}, "r²SCAN's_range": [-0.06, 0.28], "r²SCAN's_standard_error": 0.07, "methods'_agreement_beyond_0.05_eV": {"on_each_member's_sign": {"agree": 4, "disagree": 0}, "on_each_pair's_order": {"agree": 5, "disagree": 0, "too_close_to_tell": 1}}}, "binding_to_the_vacancy_eV": {"count": 4, "mean": {"r²SCAN": 0.26, "PBEsol": 0.26, "RPBE": 0.26}, "r²SCAN's_range": [0.06, 0.41], "r²SCAN's_standard_error": 0.08, "methods'_agreement_beyond_0.05_eV": {"on_each_member's_sign": {"agree": 4, "disagree": 0}, "on_each_pair's_order": {"agree": 6, "disagree": 0}}}, "barrier_eV": {"count": 4, "mean": {"r²SCAN": 0.78, "PBEsol": 0.76, "RPBE": 0.73}, "r²SCAN's_range": [0.17], "r²SCAN's_standard_error": 0.26, "methods'_agreement_beyond_0.05_eV": {"on_each_member's_sign": {"agree": 4, "disagree": 0}, "on_each_pair's_order": {"agree": 6, "disagree": 0}}}, "activation_over_the_host's_own_atom_eV": {"count": 4, "mean": {"r²SCAN": -0.45, "PBEsol": -0.46, "RPBE": -0.44}, "r²SCAN's_range": [-0.81, -0.05], "r²SCAN's_standard_error": 0.16, "methods'_agreement_beyond_0.05_eV": {"on_each_member's_sign": {"agree": 3, "disagree": 0, "too_close_to_tell": 1}, "on_each_pair's_order": {"agree": 6, "disagree": 0}}}}}, "hops": [{"hop": 1, "cell": 1, "between_sites_of": "Ru", "end_over_start_eV": {"r²SCAN": 0.19, "PBEsol": 0.16, "RPBE": 0.15}, "substitution_energy_eV": {"r²SCAN": 0.2, "PBEsol": 0.15, "RPBE": 0.2}, "binding_to_the_vacancy_eV": {"r²SCAN": 0.33, "PBEsol": 0.33, "RPBE": 0.32}, "activation_over_the_host's_own_atom_eV": {"PBEsol": -0.64, "RPBE": -0.54}, "barrier_of_the_host's_own_atom_eV": {"PBEsol": 1.78, "RPBE": 1.57}, "vacancy's_formation_energy_with_no_guest_eV": {"r²SCAN": 1.56, "PBEsol": 1.79, "RPBE": 1.5}, "log10_of_the_hop's_rate_per_s": {"100 °C": {"r²SCAN": -6.6, "PBEsol": -7.0, "RPBE": -5.4, "spread": 1.6}, "400 °C": {"r²SCAN": 2.3, "PBEsol": 2.1, "RPBE": 3.0, "spread": 0.9}}, "in_r²SCAN": {"with_no_vacancy": {"distance_from_the_site_Å": 0.1, "neighbours": {"P": {"count": 1, "shortest_Å": 2.36, "mean_Å": 2.36}, "Ru": {"count": 11, "shortest_Å": 2.64, "mean_Å": 2.81}}, "charge_e": -0.24, "volume_Å³": 14.6, "moment_μB": 0.0}, "at_the_start": {"neighbours": {"P": {"count": 1, "shortest_Å": 2.37, "mean_Å": 2.37}, "Ru": {"count": 10, "shortest_Å": 2.58, "mean_Å": 2.81}}, "charge_e": -0.24, "volume_Å³": 15.6, "moment_μB": 0.0}, "at_the_top": {"neighbours": {"P": {"count": 2, "shortest_Å": 2.33, "mean_Å": 2.56}, "Ru": {"count": 6, "shortest_Å": 2.49, "mean_Å": 2.64}}, "charge_e": -0.16, "volume_Å³": 15.5, "moment_μB": 0.0, "atoms_near": "P 0.17 -1.69 -1.60; Ru -1.56 0.83 -1.76; Ru 0.78 -0.81 2.26; Ru 2.54 -0.37 -0.18; Ru -2.47 0.52 0.72; Ru 1.14 0.50 -2.34; P -0.70 0.90 2.54; Ru 1.27 -2.69 0.22; P 0.76 3.27 0.31; Ru 2.52 1.25 1.95; Ru -1.69 3.10 -0.03; Ru 2.68 2.28 -0.49; Ru -2.00 -1.28 2.64"}, "moving_most_across_the_top": "the guest", "at_the_end": {"neighbours": {"P": {"count": 2, "shortest_Å": 2.4, "mean_Å": 2.47}, "Ru": {"count": 10, "shortest_Å": 2.65, "mean_Å": 2.81}}, "charge_e": -0.22, "volume_Å³": 15.4, "moment_μB": 0.0}, "jump_Å": 2.41, "neighbours_left_behind": 6, "other_atoms_that_moved_over_1_Å": [], "band": [[0.0, 0.0], [0.2, 0.08], [0.7, 0.82], [1.2, 1.37], [1.8, 0.85], [2.3, 0.31], [2.5, 0.25], [2.4, 0.22], [2.4, 0.15]], "moved_with_spin": false, "rise_in_the_cell's_pressure_from_start_to_top_GPa": 0.47, "estimated_change_at_a_relaxed_volume_eV": {"barrier": 0.01}}}, {"hop": 2, "cell": 1, "between_sites_of": "Ru", "barrier_eV": {"r²SCAN": 0.17, "PBEsol": 0.15, "RPBE": 0.13}, "end_over_start_eV": {"r²SCAN": -0.01, "PBEsol": -0.05, "RPBE": -0.04}, "substitution_energy_eV": {"r²SCAN": 0.28, "PBEsol": 0.2, "RPBE": 0.25}, "binding_to_the_vacancy_eV": {"r²SCAN": 0.41, "PBEsol": 0.41, "RPBE": 0.41}, "activation_over_the_host's_own_atom_eV": {"r²SCAN": -0.81, "PBEsol": -0.77, "RPBE": -0.78}, "barrier_of_the_host's_own_atom_eV": {"r²SCAN": 0.57, "PBEsol": 0.5, "RPBE": 0.5}, "vacancy's_formation_energy_with_no_guest_eV": {"r²SCAN": 1.53, "PBEsol": 1.74, "RPBE": 1.46}, "log10_of_the_hop's_rate_per_s": {"100 °C": {"r²SCAN": 10.6, "PBEsol": 10.9, "RPBE": 11.1, "spread": 0.5}, "400 °C": {"r²SCAN": 11.9, "PBEsol": 12.0, "RPBE": 12.2, "spread": 0.3}}, "in_r²SCAN": {"with_no_vacancy": {"distance_from_the_site_Å": 0.1, "neighbours": {"Ru": {"count": 11, "shortest_Å": 2.54, "mean_Å": 2.74}}, "charge_e": -0.26, "volume_Å³": 14.8, "moment_μB": 0.0}, "at_the_start": {"neighbours": {"Ru": {"count": 9, "shortest_Å": 2.66, "mean_Å": 2.77}}, "charge_e": -0.17, "volume_Å³": 16.8, "moment_μB": 0.0, "cell's_moment_μB": 0.9}, "at_the_top": {"neighbours": {"P": {"count": 1, "shortest_Å": 2.52, "mean_Å": 2.52}, "Ru": {"count": 9, "shortest_Å": 2.71, "mean_Å": 2.92}}, "charge_e": -0.11, "volume_Å³": 17.2, "moment_μB": 0.0, "cell's_moment_μB": 0.8, "atoms_near": "P 0.43 0.05 -2.48; Ru 0.60 0.65 2.56; Ru -0.33 -1.81 1.99; Ru -0.91 1.82 -1.80; Ru -1.60 -2.25 -0.34; Ru 0.71 -2.09 -1.85; Ru 0.77 2.82 0.10; Ru -2.69 -0.12 -1.56; Ru 2.51 -0.89 1.74; Ru -2.78 1.77 0.15; P 0.49 -3.28 0.25; Ru 1.91 1.79 -2.11; Ru -2.04 -0.03 2.74; Ru -1.28 2.47 2.06"}, "moving_most_across_the_top": "the guest", "at_the_end": {"neighbours": {"P": {"count": 1, "shortest_Å": 2.43, "mean_Å": 2.43}, "Ru": {"count": 11, "shortest_Å": 2.74, "mean_Å": 2.96}}, "charge_e": -0.13, "volume_Å³": 16.9, "moment_μB": 0.1, "cell's_moment_μB": 1.0}, "jump_Å": 1.71, "neighbours_left_behind": 4, "other_atoms_that_moved_over_1_Å": [], "band": [[0.0, 0.0], [0.2, 0.02], [0.6, 0.09], [0.8, 0.11], [1.2, 0.05], [1.5, -0.03], [1.7, -0.08]], "moved_with_spin": false, "rise_in_the_cell's_pressure_from_start_to_top_GPa": -0.39, "estimated_change_at_a_relaxed_volume_eV": {"barrier": -0.01}}}, {"hop": 3, "cell": 2, "between_sites_of": "Ru", "barrier_eV": {"r²SCAN": 0.85, "PBEsol": 0.79, "RPBE": 0.78}, "end_over_start_eV": {"r²SCAN": 0.19, "PBEsol": 0.21, "RPBE": 0.21}, "substitution_energy_eV": {"r²SCAN": -0.06, "PBEsol": -0.1, "RPBE": -0.07}, "binding_to_the_vacancy_eV": {"r²SCAN": 0.23, "PBEsol": 0.24, "RPBE": 0.22}, "activation_over_the_host's_own_atom_eV": {"r²SCAN": -0.05, "PBEsol": -0.09, "RPBE": -0.06}, "barrier_of_the_host's_own_atom_eV": {"r²SCAN": 0.67, "PBEsol": 0.65, "RPBE": 0.62}, "vacancy's_formation_energy_with_no_guest_eV": {"r²SCAN": 1.16, "PBEsol": 1.36, "RPBE": 1.12}, "log10_of_the_hop's_rate_per_s": {"100 °C": {"r²SCAN": 1.4, "PBEsol": 2.2, "RPBE": 2.3, "spread": 0.9}, "400 °C": {"r²SCAN": 6.8, "PBEsol": 7.2, "RPBE": 7.3, "spread": 0.5}}, "in_r²SCAN": {"with_no_vacancy": {"distance_from_the_site_Å": 0.2, "neighbours": {"P": {"count": 1, "shortest_Å": 2.3, "mean_Å": 2.3}, "Ru": {"count": 12, "shortest_Å": 2.67, "mean_Å": 2.9}}, "charge_e": -0.18, "volume_Å³": 15.0, "moment_μB": 0.0}, "at_the_start": {"neighbours": {"P": {"count": 1, "shortest_Å": 2.3, "mean_Å": 2.3}, "Ru": {"count": 9, "shortest_Å": 2.66, "mean_Å": 2.85}}, "charge_e": -0.19, "volume_Å³": 16.1, "moment_μB": 0.0}, "at_the_top": {"neighbours": {"P": {"count": 2, "shortest_Å": 2.33, "mean_Å": 2.51}, "Ru": {"count": 8, "shortest_Å": 2.49, "mean_Å": 2.8}}, "charge_e": -0.15, "volume_Å³": 15.6, "moment_μB": 0.0, "atoms_near": "P -0.45 2.06 0.97; Ru 1.93 0.47 1.50; Ru -1.98 -0.20 -1.66; P -0.05 -1.46 -2.25; Ru -1.53 -2.26 0.11; Ru 0.56 0.84 -2.61; Ru 0.35 -1.75 2.23; Ru 1.25 2.60 -0.39; Ru 2.73 0.63 -1.06; Ru -1.28 2.36 -1.37; P 1.04 -2.97 0.35; Ru -3.08 1.42 0.19; P -3.40 -0.91 0.10"}, "moving_most_across_the_top": "the guest", "at_the_end": {"neighbours": {"P": {"count": 2, "shortest_Å": 2.32, "mean_Å": 2.34}, "Ru": {"count": 8, "shortest_Å": 2.56, "mean_Å": 2.79}}, "charge_e": -0.23, "volume_Å³": 15.3, "moment_μB": 0.0}, "jump_Å": 2.37, "neighbours_left_behind": 6, "other_atoms_that_moved_over_1_Å": [], "band": [[0.0, 0.0], [0.3, 0.12], [0.9, 0.59], [1.3, 0.87], [1.7, 0.72], [2.0, 0.42], [2.3, 0.21], [2.4, 0.18]], "moved_with_spin": false, "rise_in_the_cell's_pressure_from_start_to_top_GPa": 0.09, "estimated_change_at_a_relaxed_volume_eV": {"barrier": 0.0}}}, {"hop": 4, "cell": 3, "between_sites_of": "Ru", "barrier_eV": {"r²SCAN": 0.67, "PBEsol": 0.65, "RPBE": 0.66}, "end_over_start_eV": {"r²SCAN": -0.33, "PBEsol": -0.53, "RPBE": -0.38}, "substitution_energy_eV": {"r²SCAN": 0.17, "PBEsol": 0.08, "RPBE": 0.18}, "binding_to_the_vacancy_eV": {"r²SCAN": 0.06, "PBEsol": 0.06, "RPBE": 0.07}, "activation_over_the_host's_own_atom_eV": {"r²SCAN": -0.38, "PBEsol": -0.33, "RPBE": -0.38}, "barrier_of_the_host's_own_atom_eV": {"r²SCAN": 1.0, "PBEsol": 0.92, "RPBE": 0.97}, "vacancy's_formation_energy_with_no_guest_eV": {"r²SCAN": 1.51, "PBEsol": 1.84, "RPBE": 1.46}, "log10_of_the_hop's_rate_per_s": {"100 °C": {"r²SCAN": 3.8, "PBEsol": 4.2, "RPBE": 4.0, "spread": 0.4}, "400 °C": {"r²SCAN": 8.1, "PBEsol": 8.3, "RPBE": 8.2, "spread": 0.2}}, "in_r²SCAN": {"with_no_vacancy": {"distance_from_the_site_Å": 0.1, "neighbours": {"P": {"count": 1, "shortest_Å": 2.31, "mean_Å": 2.31}, "Ru": {"count": 9, "shortest_Å": 2.55, "mean_Å": 2.7}}, "charge_e": -0.23, "volume_Å³": 14.1, "moment_μB": 0.0}, "at_the_start": {"neighbours": {"P": {"count": 1, "shortest_Å": 2.29, "mean_Å": 2.29}, "Ru": {"count": 9, "shortest_Å": 2.57, "mean_Å": 2.77}}, "charge_e": -0.2, "volume_Å³": 15.3, "moment_μB": 0.0, "atoms_near": "P 1.26 -1.04 1.60; Ru -1.28 2.19 -0.39; Ru -1.04 -0.96 -2.20; Ru 1.03 -2.23 -0.99; Ru -1.10 -0.57 2.39; Ru 1.55 2.23 -0.28; Ru 0.19 1.34 -2.46; Ru 2.42 0.15 -1.42; Ru 1.26 1.26 2.34; P -2.68 0.46 -1.39; Ru -3.01 0.36 0.82; Ru -1.49 2.01 2.21; Ru 0.00 -2.96 1.72; Ru 3.21 -1.57 0.30"}, "at_the_top": {"neighbours": {"P": {"count": 2, "shortest_Å": 2.44, "mean_Å": 2.46}, "Ru": {"count": 7, "shortest_Å": 2.54, "mean_Å": 2.76}}, "charge_e": -0.1, "volume_Å³": 15.7, "moment_μB": 0.0, "atoms_near": "P 1.91 -0.08 1.51; P -1.73 1.08 -1.42; Ru -0.32 0.30 2.51; Ru 1.92 -1.38 -1.11; Ru -0.23 -0.43 -2.57; Ru -2.33 1.17 0.81; Ru -0.44 2.68 -0.32; Ru 0.82 -2.10 1.68; Ru 1.02 1.94 -2.45; Ru -2.59 -0.95 2.17; Ru -1.69 -2.63 -1.68"}, "moving_most_across_the_top": "the guest", "at_the_end": {"neighbours": {"P": {"count": 1, "shortest_Å": 2.85, "mean_Å": 2.85}, "Ru": {"count": 10, "shortest_Å": 2.59, "mean_Å": 2.74}}, "charge_e": -0.16, "volume_Å³": 14.7, "moment_μB": 0.0}, "jump_Å": 2.37, "neighbours_left_behind": 6, "other_atoms_that_moved_over_1_Å": [], "band": [[0.0, 0.0], [0.0, -0.01], [0.1, 0.09], [0.5, 0.46], [1.1, 0.63], [1.8, 0.47], [2.2, 0.15], [2.3, -0.08], [2.3, -0.27], [2.4, -0.31], [2.4, -0.34]], "moved_with_spin": false, "rise_in_the_cell's_pressure_from_start_to_top_GPa": -0.16, "estimated_change_at_a_relaxed_volume_eV": {"barrier": 0.0}}}], "run_times": ["r²SCAN relaxations and elastic bands in our DFT code, for a hop into a vacancy, 4 runs (99 atoms): 25 to 40 s each on one H200.", "searches for lower electronic states, and single points in r²SCAN, PBEsol and RPBE, in our DFT code, 6 runs (99 to 100 atoms): 35 to 132 s each on one H200.", "a search for paths on the learned potential PET-MAD-S 1.6, 4 runs (99 atoms): 193 to 776 s each on 4 vCPUs (AMD EPYC).", "r²SCAN relaxations and elastic bands in our DFT code, for a hop into a vacancy, 4 runs (99 atoms): 24 to 37 s each on one H100.", "searches for lower electronic states, and single points in r²SCAN, PBEsol and RPBE, in our DFT code, 9 runs (99 to 100 atoms): 33 to 149 s each on one H100.", "r²SCAN relaxations in our DFT code, of a guest on the host's site, 4 runs (100 atoms): 164 to 767 s each on 8 vCPUs (AMD EPYC, Intel Xeon).", "r²SCAN relaxation of an element's crystal in our DFT code, 2 runs (1 to 2 atoms): 9 to 12 s each on 8 vCPUs (AMD EPYC).", "PBEsol relaxation of an element's crystal in our DFT code, 2 runs (1 to 2 atoms): 9 s each on 8 vCPUs (AMD EPYC).", "RPBE relaxation of an element's crystal in our DFT code, 2 runs (1 to 2 atoms): 8 s each on 8 vCPUs (AMD EPYC)."]}